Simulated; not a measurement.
{"formula": "Ca5PdAg2", "space_group": "Pbam", "property": "relaxed structure and formation energy", "method": {"name": "r²SCAN", "program": "dft", "known_error": "On alloys and other crystals with few anions or none in our tests, it missed measured formation enthalpies by 0.05 eV per atom and volumes by 1.5% on average. Its competing phases and elements may have used any of our builds. Put on one zero, their energies agreed within 0.13 meV per atom in nine of ten, but about one magnetic run in fifty ended in another state."}, "notes": ["A learned potential took the relaxation's first steps, and DFT finished it. No distortion of lower symmetry was looked for, except any that an order of spins or orbitals brings, so the crystal may be unstable against one.", "The hull is built from a list of measured and predicted phases of these elements, in the same method. Most of those were relaxed by a learned potential and then loosely by DFT, which in a few left the potential's cell as it was.", "In our tests the cohesive energies of 22 transition metals missed by 0.4 eV per atom on average, and a compound carries its elements' errors in proportion.", "The states at the Fermi level are averaged over about 0.1 eV.", "A label such as Ca1 counts that element's sites, in the structure's order.", "The formation energy is relative to fcc Ca, fcc Pd (ferromagnetic in r²SCAN, unlike the real metal; the moments lower that metal by about 10 meV per Pd atom) and fcc Ag.", "Our list of phases has no other structure of this formula, so none was compared."], "structure": {"cell": {"a": 7.936, "b": 12.646, "c": 4.602}, "sites": [["Ca", "2a", 0, 0, 0], ["Ca", "4g", 0.1558, 0.2979, 0], ["Ca", "4h", 0.1783, 0.5838, 0.5], ["Pd", "2c", 0, 0.5, 0], ["Ag", "4h", 0.0572, 0.8325, 0.5]], "relaxed_in": "r²SCAN", "before_relaxation": {"source": "a calculated one from the Alexandria database", "space_group": "Pbam", "cell": {"a": 7.914, "b": 12.681, "c": 4.644}, "sites": [["Ca", "2a", 0, 0, 0], ["Ca", "4g", 0.1537, 0.2961, 0], ["Ca", "4h", 0.1796, 0.5835, 0.5], ["Pd", "2c", 0, 0.5, 0], ["Ag", "4h", 0.0608, 0.8336, 0.5]]}}, "values": {"formation_energy_eV_per_atom": -0.34, "energy_above_hull_meV_per_atom": 35, "cohesive_energy_eV_per_atom": 2.87, "band_gap_eV": 0.0, "states_at_fermi_level_per_eV_per_atom": 0.55, "unenhanced_sommerfeld_coefficient_mJ_per_K2_per_mol_of_atoms": 1.31, "density_g_per_cm3": 3.76, "volume_Å3_per_atom": 28.87, "magnetic_order": "none", "dimensions_of_bonding": 3, "is_polar": false, "nearest_neighbours_Å": {"Ca–Pd": 2.84, "Ca–Ag": 3.16}, "neighbours": {"Ca1": "4 Ag at 3.16 Å and 6 Ca (4 at 3.60 and 2 at 3.74 Å)", "Ca2": "1 Pd at 2.84 Å, 4 Ag (2 at 3.27 and 2 at 3.30 Å) and 5 Ca (1 at 3.74, 2 at 3.79 and 2 at 3.82 Å)", "Ca3": "2 Pd at 2.90 Å, 3 Ag (1 at 3.19, 1 at 3.29 and 1 at 3.81 Å) and 7 Ca at 3.54 to 3.82 Å", "Pd": "6 Ca (2 at 2.84 and 4 at 2.90 Å) [octahedron, angles 75 to 105°]", "Ag": "9 Ca (8 at 3.16 to 3.30 and 1 at 3.81 Å)"}, "lowest_mixture_of_other_formulas": [{"formula": "Ca5Ag3", "space_group": "I4/mcm", "share_of_atoms": 0.5, "formation_energy_eV_per_atom": -0.257, "structure_is_from": "the Materials Project"}, {"formula": "Ca5Pd2Ag", "space_group": "I4/mcm", "share_of_atoms": 0.5, "formation_energy_eV_per_atom": -0.491, "structure_is_from": "Alexandria"}], "energy_above_that_mixture_meV_per_atom": 35}, "notes_on_the_results": {"notes": ["No lower state came from starting with parallel spins."]}, "run_times": {"relaxation_and_ground_state": ["The learned potential PET-MAD, first guess at the structure, which DFT may not use (16 atoms): 12 s on 4 vCPUs (AMD EPYC).", "r²SCAN single point, 2 runs (16 atoms): 23 s (72 k-points, light settings) and 33 s (24 k-points, spin-polarised) on 4 vCPUs.", "r²SCAN single point, 3 runs (16 atoms): from 11 s (72 k-points, spin-polarised, light settings) to 19 s (192 k-points) on 16 vCPUs, summing to 46 s.", "r²SCAN relaxation (16 atoms, 96 k-points, 5 steps): 15 s on 16 vCPUs (AMD EPYC).", "r²SCAN single point with band energies (16 atoms, 120 k-points, bands at 117 k-points): 40 s on 16 vCPUs (AMD EPYC).", "Together these used 31 vCPU-minutes."]}}